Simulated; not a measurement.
{"formula": "TlLuTe2", "space_group": "R-3m", "property": "lattice thermal conductivity", "of": {"temperature_K": 300}, "method": {"name": "the phonons' Boltzmann equation with three-phonon, four-phonon and isotope scattering, and wave-like tunnelling between branches, on forces from r²SCAN+rVV10", "program": "The DFT code, phono3py 4.13 and FourPhonon 1.3, with our own scripts for the force constants", "known_error": "In our test of r²SCAN near 300 K on 44 crystals that are bonded in three dimensions, it lay typically 13% above single crystals' measured values and 50% above polycrystals', and one in ten was off by a factor of 2."}, "notes": ["The crystal is taken as perfectly ordered, and any mixing of its elements on one kind of site, as in a solid solution, would usually lower the conductivity, and greatly if their masses differ widely.", "The conductivity is a mean over directions, for the perfect lattice as it is at 0 K, whether or not that survives to this temperature.", "The force constants were fitted to the forces in 108 randomly displaced supercells, with Born charges found by perturbation theory with r²SCAN.", "The strongest bonds set the cubic forces' share, which says little of a loosely held atom.", "The carriers' medians are weighted by the heat that each mode carries, and that of the free path needn't be the product of the other two. These medians follow whichever modes still carry the heat, so more scattering can raise them.", "Branches are counted from the lowest at each wavevector.", "The phonons' mesh has 3,969 wavevectors, and a listed mode's share of the heat is that of all its equivalent wavevectors together. The modes nearest Γ also stand for the longer waves that the mesh misses, so their shares, and those of the lowest frequencies, depend on the mesh. The four-phonon rates are sampled at random, so the lifetime and share of a mode that is scattered mostly that way can be far off.", "Tunnelling between branches is in the conductivity, and is left out of the shares of the heat and of the medians.", "Wavevectors q are in the reciprocal axes of the conventional cell.", "The vibrations are calculated without spin–orbit coupling, which can shift them with such heavy atoms.", "The remaining notes are on the crystal's structure and ground state.", "Without spin–orbit coupling, a narrow gap in r²SCAN+rVV10 of a compound of Sb, Te, Hg or Tl can be too wide as well as too narrow.", "With spin–orbit coupling a gap in r²SCAN+rVV10 is usually too narrow, so it needn't be nearer the real one than the gap without."], "values": {"conductivity_W_per_m_K": 1.3, "conductivity_by_axis_W_per_m_K": {"a": 1.4, "b": 1.4, "c": 1.2}, "isotopically_pure_conductivity_W_per_m_K": 1.3, "conductivity_in_100_nm_grains_W_per_m_K": 1.0, "conductivity_by_axis_within_one_100_nm_grain_W_per_m_K": {"a": 1.1, "b": 1.1, "c": 0.8}, "frequency_below_which_heat_is_carried_in_100_nm_grains_cm-1": {"50%": 33, "90%": 114}, "percent_of_heat_by_the_lowest_three_branches_in_100_nm_grains": 66, "lattice_thermal_diffusivity_mm2_per_s": 1.1, "isochoric_heat_capacity_MJ_per_m3_K": 1.24, "heat_carriers": {"median_free_path_nm": 15, "median_speed_km_per_s": 1.4, "median_lifetime_ps": 10, "percent_of_heat_capacity_that_carries_half_the_heat": 2.3}, "frequency_below_which_heat_is_carried_cm-1": {"50%": 29, "90%": 106}, "percent_of_heat_by_frequency_cm-1": {"0 to 20": 31, "20 to 40": 41, "40 to 60": 10, "60 to 80": 6, "80 to 100": 1, "100 to 120": 5, "120 to 140": 6, "over 140": 1}, "percent_of_heat_by_branch": {"1": 31, "2": 25, "3": 17, "4": 4, "5": 6, "6": 4, "7 to 12": 12}, "modes_that_carry_the_most_heat": [{"branch": 3, "at": "q = (1/21, 0, 0)", "equivalent_wavevectors": 6, "frequency_cm-1": 12, "speed_km_per_s": 3.1, "lifetime_ps": 52, "percent_of_heat": 3.3}, {"branch": 2, "at": "q = (1/21, 0, 1/3)", "equivalent_wavevectors": 6, "frequency_cm-1": 10, "speed_km_per_s": 1.8, "lifetime_ps": 150, "percent_of_heat": 2.9}, {"branch": 1, "at": "q = (0, 1/21, 1/3)", "equivalent_wavevectors": 6, "frequency_cm-1": 9, "speed_km_per_s": 1.6, "lifetime_ps": 190, "percent_of_heat": 2.9}, {"branch": 3, "at": "q = (0, 0, 1/3)", "equivalent_wavevectors": 2, "frequency_cm-1": 13, "speed_km_per_s": 2.8, "lifetime_ps": 100, "percent_of_heat": 2.2}, {"branch": 2, "at": "q = (1/21, 0, 0)", "equivalent_wavevectors": 6, "frequency_cm-1": 7, "speed_km_per_s": 2.0, "lifetime_ps": 85, "percent_of_heat": 2.1}, {"branch": 1, "at": "q = (1/21, 0, 1/3)", "equivalent_wavevectors": 6, "frequency_cm-1": 9, "speed_km_per_s": 1.4, "lifetime_ps": 140, "percent_of_heat": 1.7}, {"branch": 2, "at": "q = (1/21, 1/21, 1/3)", "equivalent_wavevectors": 12, "frequency_cm-1": 14, "speed_km_per_s": 2.0, "lifetime_ps": 38, "percent_of_heat": 1.5}, {"branch": 1, "at": "q = (1/21, 0, 0)", "equivalent_wavevectors": 6, "frequency_cm-1": 7, "speed_km_per_s": 2.0, "lifetime_ps": 48, "percent_of_heat": 1.3}], "heat_capacity_weighted_anharmonic_linewidth_percent_of_frequency": 2.9, "cubic_forces_at_classical_thermal_displacements_percent_of_harmonic": 22, "four_phonon_percent_of_heat_carrying_phonons_scattering": 18, "tunnelling_percent_of_conductivity": 6}, "structure": {"cell": {"a": 4.336, "c": 24.289}, "sites": [["Tl", "3a", 0, 0, 0], ["Lu", "3b", 0, 0, 0.5], ["Te", "6c", 0, 0, 0.2369]], "relaxed_in": "r²SCAN+rVV10", "starting_structure": "a calculated one from the Materials Project"}, "ground_state": {"method": "r²SCAN+rVV10", "program": "dft", "energy_above_hull_meV_per_atom": 0, "magnetic_order": "none"}, "notes_on_the_results": {"notes": ["The conductivity would be 25% higher without four-phonon scattering, and 1% lower in the relaxation-time approximation.", "Our own correction for the longest sound waves, which phono3py's mesh samples poorly, gives 8% of the conductivity.", "The grains' walls are taken to scatter every phonon. The conductivity in grains includes 0.08 W/(m K) of tunnelling, which was calculated again with the walls' scattering added to the modes' widths. The values by axis within one grain include tunnelling.", "Tunnelling isn't calculated again for the mean values without four-phonon scattering and with one isotope of each element, but is held at 0.08 W/(m K).", "By the fitted force constants, the lowest optical mode at Γ is 43 cm⁻¹, moving the atoms mostly perpendicular to c, with 67% of its kinetic energy on Tl, 18% on Lu and 15% on Te; and the lowest mode of the waves that double the cell, at q = (0, 1/2, 1), is 31 cm⁻¹, moving the atoms mostly perpendicular to c, with 78% of its kinetic energy on Tl and 13% on Te. Under 40 cm⁻¹ the fit can be off by tens of cm⁻¹, and can hide a weak instability. A mode can be low because its atoms are heavy, so these shares needn't show which atom is held most loosely.", "A separate calculation of its harmonic spectrum, by frozen waves, found no imaginary mode at its own wavevectors."]}, "run_times": {"this_property": ["Drawing of randomly displaced supercells: 1 s on 4 vCPUs (Intel Xeon).", "r²SCAN+rVV10 single point, 58 runs: from 11 s (28 atoms, 8 k-points) to 31 s (32 atoms, 18 k-points) on 16 vCPUs, summing to 16 min.", "r²SCAN+rVV10 single point, 54 runs: from 7 s (16 atoms, 2×2×2 k-mesh) to 29 s (20 atoms, 12 k-points) on 4 vCPUs (AMD EPYC), summing to 19 min.", "r²SCAN DFPT permittivity and Born charges with their ground state (4 atoms, 108 k-points, 500-point k-mesh for the density and further k-points of its own for the field's response): 81 s on 4 vCPUs (Intel Xeon Platinum 8488C).", "phono3py and FourPhonon, phonon Boltzmann transport with three-phonon scattering and randomly sampled four-phonon processes, after a fit of force constants to given forces (4 atoms, 3,969 three-phonon q-points): 3.8 min on 16 vCPUs (AMD EPYC).", "Together these used 6.5 vCPU-hours."]}}